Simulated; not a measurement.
{"formula": "Ti2Ni2Cu", "space_group": "P4/mbm", "property": "plasma frequency and Fermi velocity", "method": {"name": "r²SCAN", "program": "Our DFT code and BoltzTraP2 26.3.1", "known_error": "In our tests on 28 metals, its plasma frequencies missed the measured ones by 13% in the median and were mostly too high, most of all in the magnets Fe and FeSn, at 1.7 and 2.6 times the measured."}, "notes": ["BoltzTraP2 interpolated the bands from 160 irreducible k-points. The sums over the Fermi surface are at 300 K, without spin–orbit coupling. The plasma frequency is Drude's, unscreened. All electrons are taken to have one mean free path λ, which isn't calculated. Correlations that make electrons heavier are left out."], "values": {"plasma_frequency_eV": 3.55, "rms_fermi_velocity_1e5_m_per_s": 2.86, "resistivity_times_mean_free_path_1e-16_ohm_m2": 12.0, "lowest_plasma_frequency_eV": 2.95, "highest_plasma_frequency_eV": 4.51, "resistivity_times_mean_free_path_along_best_axis_1e-16_ohm_m2": 8.77, "resistivity_times_mean_free_path_along_worst_axis_1e-16_ohm_m2": 14.8}, "structure": {"cell": {"a": 6.677, "c": 2.975}, "sites": [["Ti", "4g", 0.1717, 0.6717, 0], ["Ni", "4h", 0.3706, 0.8706, 0.5], ["Cu", "2b", 0, 0, 0.5]], "relaxed_in": "r²SCAN", "starting_structure": "a calculated one from the Alexandria database"}, "ground_state": {"method": "r²SCAN", "program": "our DFT code", "energy_above_hull_meV_per_atom": 61, "magnetic_order": "none"}, "repeats": [{"of": "a sum over the Fermi surface", "report": ["Fermi surface at 300 K, on the structure that our DFT code relaxed, by BoltzTraP2 on VASP's bands in r²SCAN without spin–orbit coupling.", "The plasma frequency is 2.96 eV in the ab plane and 4.49 along c, with a root mean square of 3.55. The root-mean-square velocity is 2.85 × 10⁵ m/s. On its own k-mesh and at 300 K, this sum has 0.79 states per eV and atom at the Fermi level.", "With one mean free path for all electrons, the resistivity times that path is 14.7 × 10⁻¹⁶ Ω m² in the ab plane and 8.82 along c, with a harmonic mean of 12.0.", "Each run chooses its own uniform k-mesh, which here has 1,470 points, so part of any difference from another run may be the mesh's."], "run_times": {"this_calculation": ["BoltzTraP2, band interpolation and Boltzmann transport, 2 runs (10 atoms, 8 bands): 3 s (72 irreducible k-points) and 5 s (160 irreducible k-points) on 4 vCPUs (AMD EPYC)."]}}], "notes_on_the_results": {"notes": ["The plasma frequency is 2.95 eV in the ab plane and 4.51 along c, with a root mean square of 3.55. On their own k-mesh, these sums have 0.78 states per eV and atom at the Fermi level.", "The resistivity times λ is 14.8 × 10⁻¹⁶ Ω m² in the ab plane and 8.77 along c, with a harmonic mean of 12.0."]}, "run_times": {"this_property": ["Our DFT code, r²SCAN single point with band energies (10 atoms, 350 k-points, bands at 72 k-points): 20 s on 4 vCPUs (Intel Xeon).", "Our DFT code, r²SCAN single point with band energies, 2 runs (10 atoms, 350 k-points): 6 s (bands at 160 k-points) and 10 s (bands at 320 k-points) on 16 vCPUs (AMD EPYC).", "BoltzTraP2, band interpolation and Boltzmann transport, 2 runs (10 atoms, 8 bands): 5 s (72 irreducible k-points) and 5 s (160 irreducible k-points) on 4 vCPUs (AMD EPYC).", "Together these used 6.3 vCPU-minutes."]}}